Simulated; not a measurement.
{"formula": "RuGa", "space_group": "Pm-3m", "property": "relaxed structure and ground state", "method": {"name": "BEEF-vdW", "program": "VASP 6.6.1", "in_general": "The crystal is relaxed with density functional theory in VASP, a plane-wave PAW code, using BEEF-vdW, a nonlocal van der Waals functional that was trained on molecules, solids and surfaces, with spin. DFT starts from a learned potential's guess (PET-MAD or PET-OMat) where that lies near the starting structure, and from the starting structure too where the guess goes far. A few collinear magnetic orders are tried wherever a moment survives, and the relaxation keeps the starting symmetry unless such an order lowers it. All this is at 0 K, for perfectly ordered crystals, without zero-point energy, spin–orbit coupling or a Hubbard U. VASP gives the energies, forces and stresses, and our own optimiser moves the atoms and the cell, with the stress corrected for the finite cutoff."}, "values": {"volume_Å3_per_atom": 14.05, "density_g_per_cm3": 10.09, "formation_energy_eV_per_atom": -0.27, "band_gap_eV": 0.0, "magnetic_order": "none"}, "structure": {"cell": {"a": 3.041}, "sites": [["Ru", "1a", 0, 0, 0], ["Ga", "1b", 0.5, 0.5, 0.5]], "relaxed_in": "BEEF-vdW", "starting_structure": "a measured one from the Crystallography Open Database", "before_relaxation": {"space_group": "Pm-3m", "cell": {"a": 3.01}, "sites": [["Ru", "1a", 0, 0, 0], ["Ga", "1b", 0.5, 0.5, 0.5]]}}, "measured": ["Measured at an unlisted temperature: a = 3.010 Å (Monatshefte für Chemie 94, 838, 1963; COD 1523920). The relaxed volume is 3.1% larger."], "notes_on_the_results": {"notes": ["Relaxed RuGa: space group Pm-3m, 2 atoms in the primitive cell, 14.05 Å³ per atom, 10.09 g/cm³", "Neighbours: Ru has 8 Ga at 2.63 Å and 6 Ru at 3.04 Å. Ga has 8 Ru at 2.63 Å and 6 Ga at 3.04 Å.", "Formation energy: −0.270 eV per atom, from hcp Ru (space group P6_3/mmc) and α-Ga (space group Cmce).", "Magnetism: no moments. No lower state came from starting with parallel or opposed spins.", "Band gap (BEEF-vdW): none, so it is a metal. The density of states at the Fermi level, averaged over about 0.1 eV, is 1.01 per eV per atom."]}, "run_times": {"this_calculation": ["VASP, BEEF-vdW single point, 8 runs (light settings): from 12 s (2 atoms, 1,372 k-points) to 66 s (4 atoms, 686 k-points, spin-polarised) on 16 vCPUs, summing to 4.8 min.", "The learned potential PET-OMat, finite-difference Hessian to precondition DFT's relaxation, 2 runs (2 atoms): 10 s each on 4 vCPUs (AMD EPYC).", "VASP, BEEF-vdW relaxation, 2 runs (2 atoms, 3 steps): 57 s (13×13×13 k-mesh) and 2.0 min (4,000 k-points) on 16 vCPUs (AMD EPYC).", "VASP, BEEF-vdW single point with band energies (2 atoms, 1,458 k-points, bands at 140 k-points): 31 s on 16 vCPUs (AMD EPYC).", "Together these used 2.2 vCPU-hours."]}}